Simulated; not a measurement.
{"formula": "BaSr5", "space_group": "C2/m", "property": "plasma frequency and Fermi velocity", "method": {"name": "r²SCAN", "program": "The DFT code and BoltzTraP2 26.3.1", "known_error": "In our tests on 28 metals, its plasma frequencies missed the measured ones by 13% in the median and were mostly too high, most of all in the magnets Fe and FeSn, at 1.7 and 2.6 times the measured."}, "notes": ["The sums over the Fermi surface are at 300 K, without spin–orbit coupling. The plasma frequency is Drude's, unscreened. All electrons are taken to have one mean free path λ, which isn't calculated. Correlations that make electrons heavier are left out."], "caution": "Some of these results are doubtful; see the notes after them.", "structure": {"cell": {"a": 15.42, "b": 4.901, "c": 9.686, "beta": 108.32}, "sites": [["Ba", "2a", 0, 0, 0], ["Sr", "2c", 0, 0, 0.5], ["Sr", "4i", 0.3318, 0, 0.6607], ["Sr", "4i", 0.3299, 0, 0.1701]], "relaxed_in": "r²SCAN", "starting_structure": "a calculated one from the Alexandria database"}, "values": {"plasma_frequency_eV": 1.68, "rms_fermi_velocity_1e5_m_per_s": 3.62, "resistivity_times_mean_free_path_1e-16_ohm_m2": 69.8, "lowest_plasma_frequency_eV": 1.52, "highest_plasma_frequency_eV": 1.93, "resistivity_times_mean_free_path_along_best_axis_1e-16_ohm_m2": 52.5, "resistivity_times_mean_free_path_along_worst_axis_1e-16_ohm_m2": 84.2}, "ground_state": {"method": "r²SCAN", "program": "dft", "energy_above_hull_meV_per_atom": 0, "magnetic_order": "none"}, "notes_on_the_results": {"notes": ["The plasma frequency is 1.93 eV at 2° from c, 1.54 at 2° from the normal to the bc plane and 1.52 along b, with a root mean square of 1.68. On their own k-mesh, these sums have 0.47 states per eV and atom at the Fermi level.", "The resistivity times λ is 52.5 × 10⁻¹⁶ Ω m² at 3° from c, 83.1 along b and 84.2 at 3° from the normal to the bc plane, with a harmonic mean of 69.8.", "A check of the slopes at some points suggests that the interpolation makes the plasma frequency about 3% too low.", "The remaining notes are on the crystal's structure and ground state.", "The crystal's relaxation moved far from the starting structure.", "No moments are counted, by the atomic spheres and the net moment, but the run that gives the ground state's energy is spin-polarised, which the real crystal may not be. Its spin density's absolute value adds up to 0.50 μB per atom. Other results here may be for a state without spin."]}, "run_times": {"this_property": ["r²SCAN single point with band energies (6 atoms, 120 k-points, bands at 64 k-points): 23 s on 4 vCPUs (AMD EPYC).", "r²SCAN single point with band energies, 46 runs (6 atoms): from 10 s (120 k-points, bands at 195 k-points) to 89 s (288 k-points, bands at 1,472 k-points, spin-polarised) on 16 vCPUs (AMD EPYC), summing to 33 min.", "BoltzTraP2, band interpolation and Boltzmann transport, 4 runs (6 atoms): from 4 s (14 bands, 64 irreducible k-points) to 16 s (15 bands, 1,411 irreducible k-points) on 4 vCPUs (AMD EPYC), summing to 30 s.", "BoltzTraP2, band interpolation and Boltzmann transport, 2 runs (6 atoms, 15 bands): 45 s (3,818 irreducible k-points) and 5.1 min (10,310 irreducible k-points) on 32 vCPUs (Intel Xeon).", "Together these used 12 vCPU-hours."]}}